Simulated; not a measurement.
{"formula": "Rb3Bi", "space_group": "P6_3/mmc", "property": "Seebeck coefficient against doping and temperature", "of": {"carriers": "electrons"}, "method": {"name": "Boltzmann equation at a constant relaxation time, on HSE06's bands with spin–orbit coupling, as our own script fitted them to its levels and r²SCAN's", "program": "The DFT code and BoltzTraP2 26.3.1", "known_error": "In our tests on five undoped semimetals at 300 K, it had the wrong sign in two, and missed the measured coefficients by 8 to 79 μV/K, while it gave another, Fe₂VAl, a false gap of about 1 eV. In later tests with the DFT code on ScAs and WSi₂, whose bands overlap by over 1 eV, it had the right signs, and missed their small coefficients by up to 7 μV/K. In our tests on 16 doped crystals with gaps under 1 eV in r²SCAN, it missed 66 measured coefficients by 20 μV/K in the median, and nine in ten by under 70. Our checks add no k-points between the lines that a note describes, so a value can occasionally be off by several times what they show, above all where many bands cross near an edge, as in a supercell."}, "notes": ["Each mass is that of one parabolic band with as many electrons and the same conductivity or Seebeck coefficient. Those are of the electrons alone, and count the undoped crystal's own among them.", "The values without an axis are for grains of all orientations side by side.", "While one sign of carrier conducts, the coefficient depends on how the relaxation time changes with energy, and not on its length. The second set of values has scattering in proportion to the density of states, which in doped crystals missed measurements by more, nearly always falling short, and sometimes had the wrong sign. Among undoped semimetals it had the measured sign in CoSi, NbP, NbAs, TaAs and ScAs, but on r²SCAN's bands not in Fe₂VAl.", "Doping only moves the Fermi level in the static crystal's bands, which is crude at 10²¹ per cm³. Phonon drag and polarons are left out, and whether the crystal can be so doped or so heated isn't calculated.", "The remaining notes are on the crystal's structure and ground state.", "Without spin–orbit coupling, the gap in r²SCAN+rVV10 of a compound of Pb, Bi or Po can be far wider than the real one, as it is in PbTe and Bi₂Te₃.", "With spin–orbit coupling a gap in r²SCAN+rVV10 is usually too narrow, so it needn't be nearer the real one than the gap without."], "caution": "Some of these results are doubtful; see the notes after them.", "values": {"net_doping_per_cm3": [1e+18, 1e+19, 1e+20, 1e+21], "seebeck_coefficient_microvolt_per_K": {"300 K": [-52, -54, null, null], "600 K": [-66, -68, null, null], "900 K": [-77, -78, -67, null]}, "seebeck_coefficient_with_scattering_by_density_of_states_microvolt_per_K": {"300 K": [-15, -10, null, null], "600 K": [-19, -17, null, null], "900 K": [-22, -21, -12, null]}, "seebeck_coefficient_by_axis_microvolt_per_K": {"a": {"300 K": [-53, -58, null, null], "600 K": [-68, -70, null, null], "900 K": [-78, -79, -70, null]}, "c": {"300 K": [-50, -49, null, null], "600 K": [-64, -65, null, null], "900 K": [-75, -76, -64, null]}}, "conductivity_over_relaxation_time_1e18_per_ohm_m_s": {"300 K": [1.7, 2.4, null, null], "600 K": [3.9, 4.3, null, null], "900 K": [6.6, 6.8, 12, null]}, "conductivity_over_relaxation_time_by_axis_1e18_per_ohm_m_s": {"a": {"300 K": [1.4, 2.0, null, null], "600 K": [3.4, 3.7, null, null], "900 K": [5.9, 6.2, 11, null]}, "c": {"300 K": [2.2, 3.1, null, null], "600 K": [4.9, 5.3, null, null], "900 K": [7.9, 8.2, 14, null]}}, "undoped_seebeck_coefficient_microvolt_per_K": {"300 K": -50, "600 K": -66, "900 K": -77}, "undoped_seebeck_coefficient_with_scattering_by_density_of_states_microvolt_per_K": {"300 K": -15, "600 K": -19, "900 K": -22}, "undoped_seebeck_coefficient_by_axis_microvolt_per_K": {"a": {"300 K": -51, "600 K": -67, "900 K": -78}, "c": {"300 K": -49, "600 K": -64, "900 K": -75}}, "undoped_conductivity_over_relaxation_time_1e18_per_ohm_m_s": {"300 K": 1.6, "600 K": 3.9, "900 K": 6.5}, "undoped_conductivity_over_relaxation_time_by_axis_1e18_per_ohm_m_s": {"a": {"300 K": 1.3, "600 K": 3.4, "900 K": 5.9}, "c": {"300 K": 2.2, "600 K": 4.9, "900 K": 7.9}}, "undoped_carriers_of_each_sign_per_cm3": {"300 K": 6.2e+18, "600 K": 2.2e+19, "900 K": 4.6e+19}, "fermi_level_above_the_conduction_band_bottom_eV": {"300 K": [0.14, 0.19, null, null], "600 K": [0.25, 0.27, 0.51, null], "900 K": [0.34, 0.35, 0.51, null]}, "conductivity_mass_in_electron_masses": {"300 K": [0.11, 0.13, null, null], "600 K": [0.16, 0.17, null, null], "900 K": [0.2, 0.21, 0.25, null]}, "seebeck_mass_in_electron_masses": {"300 K": [0.083, 0.095, null, null], "600 K": [0.12, 0.12, null, null], "900 K": [0.15, 0.15, 0.18, null]}, "highest_power_factor_over_relaxation_time_1e10_W_per_m_K2_s": {"300 K": null, "600 K": null, "900 K": 5.4}, "doping_at_that_power_factor_per_cm3": {"300 K": null, "600 K": null, "900 K": 1e+20}, "seebeck_coefficient_at_that_power_factor_microvolt_per_K": {"300 K": null, "600 K": null, "900 K": -67}, "overlap_of_these_bands_eV": 0.01}, "structure": {"cell": {"a": 6.407, "c": 11.307}, "sites": [["Rb", "2b", 0, 0, 0.25], ["Rb", "4f", "1/3", "2/3", 0.5833], ["Bi", "2c", "1/3", "2/3", 0.25]], "relaxed_in": "r²SCAN+rVV10", "starting_structure": "a calculated one from the Materials Project"}, "ground_state": {"method": "r²SCAN+rVV10", "program": "dft", "energy_above_hull_meV_per_atom": 0, "magnetic_order": "none"}, "notes_on_the_results": {"notes": ["The bands are r²SCAN's, corrected by a fit to HSE06's own levels at 48 k-points. Near the edges the fit misses a point that is left out of it by about 17 meV, on average.", "The bands have next to no gap or overlap, against next to no gap or overlap in r²SCAN with spin–orbit coupling. A narrow gap or an overlap can change much with the method, and these results with it.", "Within 0.3 eV of their bottom, the conduction bands have minima at Γ (one valley).", "The sums count the calculated bands' states within 1.2 eV of the band edges, with BoltzTraP2's limit on the Fermi function's argument (fd._FD_XMAX) set to 60. For the second set, our script finds the mean squared velocity at each energy in bins of 0.005 meV, on up to eight randomly shifted k-meshes.", "BoltzTraP2 interpolated the bands from 192 k-points that symmetry leaves distinct, and misses further points near the edges by about 5 meV. The crystal's lattice planes lie up to 11.3 Å apart, so each k-point near a band edge was put on a line of 16 across the zone, at right angles to those planes. As a check, the sums were repeated with lines of half as many, and with a Fourier series that is smoother from one line to the next, and on a coarser mesh of the interpolated bands, each time with other random shifts. That changes the given tables of Seebeck coefficients and conductivities by 5% or less, with a coefficient's size taken as at least 86 μV/K and at most 500. Any that it changes by over 5%, or doesn't give, is null, as is an axis's coefficient wherever its conductivity is. So is any mass or power factor that rests on one, or itself changes by over 10%, or whose best doping isn't settled.", "The undoped crystal's own electrons and holes change the coefficient by 10 μV/K or more up to 10¹⁸ per cm³ at 300 K, up to 10¹⁹ at 600 K and up to 10¹⁹ at 900 K, and the second set's often at heavier doping and lower temperature too. Those values hang on the overlap, and on giving electrons and holes the same relaxation time.", "The undoped values hang on the overlap, and the coefficient above all on the assumption that electrons and holes have the same relaxation time.", "A Seebeck coefficient is also null where the Fermi level would lie over 0.5 eV beyond the overlap, which wasn't calculated.", "The highest power factor is sought among the dopings of 10¹⁷ to 10²¹ per cm³ that give the coefficient the carriers' own sign, and leave the Fermi level within 0.5 eV of the overlap. At 900 K it is still rising at one of those limits. At 900 K its coefficient is under 100 μV/K in size, so the carriers' own conduction of heat would leave a poor thermoelectric."]}, "run_times": {"this_property": ["r²SCAN single point, 2 runs (8 atoms): 11 s (32 k-points) and 15 s (144 k-points) on 4 vCPUs (AMD EPYC).", "r²SCAN single point with band energies, 2 runs (8 atoms, 75 k-points): 17 s (bands at 39 k-points) and 20 s (bands at 56 k-points) on 4 vCPUs (AMD EPYC).", "r²SCAN+SOC single point with band energies, 6 runs (8 atoms, 75 k-points): from 7 s (bands at 3 k-points) to 22 s (bands at 63 k-points) on 16 vCPUs (AMD EPYC), summing to 73 s.", "Gaussian-process model of a hybrid's correction to the bands, 4 runs: 1 to 2 s each on 4 vCPUs (AMD EPYC), summing to 5 s.", "HSE06+SOC single point with band energies, 3 runs (8 atoms, 18 k-points, light settings): from 1.8 min (bands at 12 k-points) to 2.8 min (bands at 18 k-points) on 16 vCPUs (AMD EPYC), summing to 6.5 min.", "r²SCAN+SOC single point with band energies (8 atoms, 75 k-points, bands at 142 k-points): 87 s on 16 vCPUs (Intel Xeon).", "BoltzTraP2, band interpolation and Boltzmann transport, 4 runs (8 atoms, 5 bands): from 12 s to 18 s (both of those: 192 irreducible k-points) on 4 vCPUs (Intel Xeon), summing to 61 s.", "BoltzTraP2, band interpolation and search for valleys (8 atoms, 5 bands, 56 irreducible k-points): 5 s on 4 vCPUs (Intel Xeon).", "Together these used 2.6 vCPU-hours."]}}